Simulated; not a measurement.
{"formula": "ScNi6Ga6", "space_group": "Immm", "property": "plasma frequency and Fermi velocity", "method": {"name": "r²SCAN", "program": "The DFT code and BoltzTraP2 26.3.1", "known_error": "In our tests on 28 metals, its plasma frequencies missed the measured ones by 13% in the median and were mostly too high, most of all in the magnets Fe and FeSn, at 1.7 and 2.6 times the measured."}, "notes": ["BoltzTraP2 interpolated the bands from 12189 irreducible k-points. The sums over the Fermi surface are at 300 K, without spin–orbit coupling. The plasma frequency is Drude's, unscreened. All electrons are taken to have one mean free path λ, which isn't calculated. Correlations that make electrons heavier are left out.", "These are the figures of the magnetic order that is given, and can change much with that order."], "caution": "The crystal's structure or ground state is in some doubt; see the notes after the results.", "values": {"plasma_frequency_eV": 3.63, "rms_fermi_velocity_1e5_m_per_s": 3.45, "resistivity_times_mean_free_path_1e-16_ohm_m2": 15.1, "lowest_plasma_frequency_eV": 2.58, "highest_plasma_frequency_eV": 4.98, "resistivity_times_mean_free_path_along_best_axis_1e-16_ohm_m2": 9.27, "resistivity_times_mean_free_path_along_worst_axis_1e-16_ohm_m2": 23.6, "spin_polarisation_of_current_percent": 5}, "structure": {"cell": {"a": 4.933, "b": 8.075, "c": 8.512}, "sites": [["Sc", "2a", 0, 0, 0], ["Ni", "4h", 0, 0.2611, 0.5], ["Ni", "8k", 0.25, 0.25, 0.25], ["Ga", "4g", 0, 0.3381, 0], ["Ga", "4i", 0, 0, 0.3418], ["Ga", "4j", 0.5, 0, 0.1794]], "relaxed_in": "r²SCAN", "starting_structure": "a calculated one from the Alexandria database"}, "ground_state": {"method": "r²SCAN", "program": "dft", "energy_above_hull_meV_per_atom": 6, "magnetic_order": "ferromagnetic", "kind_of_order_is_decided_in_this_method": false}, "notes_on_the_results": {"notes": ["The plasma frequency is 4.98 eV along b, 2.85 along a and 2.58 along c, with a root mean square of 3.63.", "The resistivity times λ is 9.27 × 10⁻¹⁶ Ω m² along b, 20.6 along a and 23.6 along c, with a harmonic mean of 15.1.", "The mean plasma frequency is 2.63 eV for the majority spin and 2.51 eV for the minority spin, which add in squares. In these sums the two spins have 0.37 and 0.19 states per eV and atom, with root-mean-square velocities of 3.06 and 4.10 × 10⁵ m/s. With one relaxation time, the current's spin polarisation is 5%, in favour of the majority spin.", "The remaining notes are on the crystal's structure and ground state.", "The magnetic order is undecided, since the lowest states are too close to rank with confidence. DFT often gives a metal weak moments that the real one lacks, so this one's may not be real."]}, "run_times": {"this_property": ["r²SCAN single point with band energies, 43 runs (13 atoms, 540 k-points, spin-polarised): from 26 s (bands at 89 k-points) to 90 s (bands at 530 k-points) on 16 vCPUs, summing to 44 min.", "BoltzTraP2, band interpolation and Boltzmann transport, 4 runs (13 atoms, 14 bands): from 5 s (89 irreducible k-points) to 15 s (1,408 irreducible k-points) on 4 vCPUs (AMD EPYC), summing to 32 s.", "BoltzTraP2, band interpolation and Boltzmann transport, 2 runs (13 atoms, 14 bands): 73 s (4,508 irreducible k-points) and 9.7 min (12,189 irreducible k-points) on 32 vCPUs.", "Together these used 18 vCPU-hours."]}}